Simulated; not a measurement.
{"formula": "Rb2KNaO2", "space_group": "Ibam", "property": "effective masses", "method": {"name": "r²SCAN without spin–orbit coupling or phonons, as the bare bands' conductivity masses, averaged over each edge's carriers at 300 K", "program": "The DFT code and BoltzTraP2 26.3.1", "known_error": "We have no test on bands as narrow as its holes', whose masses depend strongly on the functional, and whose real carriers often hop as small polarons, while in our tests the electrons' masses of 12 semiconductors were 8% off HSE06's."}, "notes": ["A carrier's mass is the harmonic mean over directions.", "The distance to the next band is the least at one k-point, among the states within 0.1 eV of the edge.", "The remaining notes are on the crystal's structure and ground state.", "The gap in r²SCAN is typically 20 to 30% too narrow, by our tests."], "structure": {"cell": {"a": 6.292, "b": 12.94, "c": 5.967}, "sites": [["Rb", "8j", 0.2008, 0.3145, 0], ["K", "4a", 0, 0, 0.25], ["Na", "4b", 0.5, 0, 0.25], ["O", "8j", 0.2156, 0.6032, 0]], "relaxed_in": "r²SCAN", "starting_structure": "a calculated one from the Alexandria database"}, "values": {"electron_mass_mₑ": 0.38, "electron_masses_by_direction_mₑ": {"along a": 0.35, "along c": 0.39, "along b": 0.42}, "electron_density_of_states_mass_mₑ": 0.38, "effective_density_of_conduction_states_at_300_K_per_cm3": 5.8e+18, "conduction_bottom_at": "Γ", "distance_to_the_next_conduction_band_eV": 0.98, "hole_mass_mₑ": 5.6, "hole_masses_by_direction_mₑ": {"along a": 2.9, "along c": 7.7, "along b": 17}, "hole_density_of_states_mass_mₑ": 5.7, "effective_density_of_valence_states_at_300_K_per_cm3": 3.4e+20, "valence_top_at": "Γ", "distance_to_the_next_valence_band_eV": 0.05}, "ground_state": {"method": "r²SCAN", "program": "dft", "energy_above_hull_meV_per_atom": 17, "magnetic_order": "none"}, "run_times": {"this_property": ["r²SCAN single point with band energies, 2 runs (12 atoms, 36 k-points): 10 s (bands at 48 k-points) and 11 s (bands at 41 k-points) on 4 vCPUs (AMD EPYC).", "r²SCAN single point with band energies, 4 runs (12 atoms, 36 k-points): from 8 s (bands at 90 k-points) to 13 s (bands at 320 k-points) on 16 vCPUs, summing to 38 s.", "BoltzTraP2, band interpolation and Boltzmann transport (12 atoms, 10 bands, 370 irreducible k-points): 14 s on 4 vCPUs (AMD EPYC).", "Together these used 12 vCPU-minutes."]}}